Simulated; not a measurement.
{"material": "amorphous As₂₆Te₇₄", "family": "selector and phase-change alloys", "design": {"base": "Te", "second": "As", "second_percent": 26, "third": null, "third_percent": 0, "fourth": null, "fourth_percent": 0}, "nominal_atomic_percent": {"As": 26.0, "Te": 74.0}, "method": "One cell of this glass, which learned potentials quenched from the melt and DFT then relaxed. One cell's values scatter about the glass's. The melts were cooled under a load, which was chosen to bring six trial glasses near their measured densities. So fast a quench leaves more disorder than a real glass has, and the composition may really crystallise or unmix. VASP then calculated the cells in r²SCAN+rVV10 at one k-point, without spin. A cell counts as relaxed if no force is over 0.15 eV/Å. A learned potential proposes how the ions follow a strain or a field, and directions in which it slides are pinned. That can leave one cell's modulus a fifth too high. The moduli are Voigt's averages, an upper bound. Neighbours are counted within 0.4 Å of the sum of their covalent radii but not across four-membered rings, and their means are over the atoms. The mean bond length averages each kind of bond's median. The formation energy is from the elements' crystals and molecules, whose runs had their own cutoff and k-meshes, with no correction. The electrons' responses are plain r²SCAN's. The spectrum is of independent electrons on a finer mesh, with the empty bands raised by HSE06's shift. Tauc's line is fitted where α is 100,000 to 400,000 per cm. The index is at 1550 nm, from that spectrum alone. The index leaves out the defects' absorption, below the Tauc gap or under 0.25 eV in r²SCAN. A nearly gapless cell's index can be a fifth from the others'.", "check_against_measurements": {"summary": "Against measurements on chalcogenide films and glasses, this method's mean error, and its root-mean-square error in a change, were: density 3% low and 4% (32 cases, and 1 with no value); Young's modulus 14% low and 20% (32 cases); index 7% high and 11% (18 cases); dielectric constant κ 4% high and 24% (8 cases, and 2 with no value); Tauc gap 22% low and 29% (27 cases). Over amorphous materials of all sorts, they were 1% high and 2% for 50 bond lengths, and 1% high and 13% for 53 coordination numbers. Between like materials the Tauc gap did no better than predicting no change. There were too few cases to judge dielectric constant κ. No formation energy or thermal conductivity was compared.", "properties": {"density": {"bar": "met", "least_change_taken_as_resolved": "10%"}, "Young's modulus": {"bar": "missed, with an error in a change of 20%, against a bar of 13% and 44% for predicting no change", "least_change_taken_as_resolved": "22%"}, "refractive index": {"bar": "missed, with an error in a change of 11%, against a bar of 3.5% and 22% for predicting no change", "least_change_taken_as_resolved": "13%"}, "mean bond length": {"bar": "missed, with an error in a change of 2.7% among films, against a bar of 2% and 22% for predicting no change", "least_change_taken_as_resolved": "4%"}, "mean coordination number": {"bar": "missed, with an error in a change of 13% (15% among films), against a bar of 10% and 69% for predicting no change", "least_change_taken_as_resolved": "17%"}}, "failed": {"Tauc gap, between like materials": "an error in a change of 29%, against a bar of 9% and 24% for predicting no change"}}, "atoms_in_the_cell": {"As": 26, "Te": 74}, "density_g_per_cm3": 5.455, "youngs_modulus_gpa": 18.17, "mean_coordination": 2.34, "mean_bond_length_angstrom": 2.699, "formation_energy_ev_per_atom": 0.116, "bulk_modulus_gpa": 13.784, "shear_modulus_gpa": 7.096, "failures": [], "structure_from_the_learned_potential": {"cubic_cell_side_angstrom": 14.897, "positions_angstrom": {"As": [[0.463, 6.962, 6.067], [0.061, 9.778, 11.232], [8.39, 5.163, 2.304], [6.797, 14.068, 3.571], [7.043, 11.288, 7.469], [4.381, 13.333, 9.275], [5.188, 13.389, 1.794], [12.479, 6.294, 11.438], [14.301, 8.42, 9.26], [11.731, 5.136, 4.431], [9.985, 12.896, 8.711], [4.183, 1.453, 14.799], [14.58, 6.121, 10.132], [5.731, 10.941, 1.787], [5.858, 8.115, 4.624], [5.979, 9.047, 7.806], [8.025, 10.897, 0.843], [7.492, 5.649, 8.163], [8.19, 7.408, 5.048], [0.097, 14.584, 5.731], [2.81, 0.354, 9.042], [13.276, 2.692, 7.803], [6.973, 4.749, 0.303], [0.601, 13.007, 9.072], [8.172, 7.912, 7.456], [7.738, 13.152, 14.853]], "Te": [[14.415, 4.151, 14.035], [1.725, 0.364, 0.126], [5.148, 11.597, 13.106], [9.363, 9.557, 4.113], [3.603, 0.9, 5.779], [13.9, 6.628, 1.082], [7.709, 12.203, 9.818], [1.769, 2.959, 5.155], [2.633, 11.549, 10.076], [11.277, 8.036, 9.868], [9.463, 7.379, 1.276], [3.774, 7.417, 11.133], [1.013, 6.447, 12.36], [3.745, 3.866, 13.71], [5.997, 4.795, 6.172], [10.46, 3.535, 1.839], [11.158, 10.884, 12.944], [13.645, 2.136, 1.106], [9.431, 13.737, 6.209], [2.965, 10.426, 3.945], [0.896, 3.497, 7.7], [3.442, 1.085, 11.513], [1.181, 9.015, 2.212], [9.395, 13.48, 12.917], [3.771, 6.159, 7.236], [1.32, 11.227, 14.654], [11.784, 0.457, 10.742], [7.151, 2.575, 12.154], [3.838, 4.975, 9.75], [10.447, 10.522, 7.794], [2.3, 13.413, 13.016], [11.71, 0.436, 0.064], [13.234, 0.046, 7.68], [11.649, 8.066, 3.181], [9.434, 9.012, 11.784], [12.373, 11.131, 1.306], [13.175, 14.057, 3.865], [10.884, 4.473, 10.292], [14.323, 11.544, 3.213], [7.302, 0.467, 7.17], [4.685, 4.72, 2.672], [3.348, 9.556, 13.782], [2.969, 13.098, 3.215], [5.688, 7.459, 2.119], [6.1, 0.086, 11.573], [14.125, 5.064, 3.394], [6.266, 8.464, 10.344], [7.314, 2.112, 0.059], [3.795, 1.821, 2.446], [4.759, 12.539, 6.817], [8.883, 2.17, 8.618], [11.875, 6.531, 6.763], [2.522, 5.072, 0.934], [0.414, 2.671, 11.622], [8.468, 5.477, 13.118], [2.219, 7.137, 4.14], [6.492, 10.741, 4.319], [14.371, 0.11, 11.754], [13.36, 8.828, 13.077], [13.351, 8.686, 5.602], [6.909, 1.849, 3.27], [6.988, 9.505, 13.672], [12.64, 2.695, 5.258], [9.689, 1.813, 3.946], [13.307, 13.104, 14.412], [13.499, 11.768, 10.273], [1.66, 8.596, 7.833], [11.026, 2.575, 12.289], [11.881, 11.908, 5.808], [9.003, 13.455, 2.299], [0.843, 12.189, 6.565], [9.329, 4.277, 6.841], [4.531, 2.088, 8.103], [11.002, 5.859, 14.369]]}}, "structure_relaxed_by_dft": {"cubic_cell_side_angstrom": 15.135, "positions_angstrom": {"As": [[0.568, 6.875, 6.048], [0.064, 9.8, 11.214], [8.701, 5.215, 2.429], [6.781, 14.33, 3.357], [7.093, 11.407, 7.607], [4.439, 13.61, 9.519], [5.125, 13.543, 1.687], [12.579, 6.325, 11.603], [14.385, 8.43, 9.276], [11.982, 5.241, 4.478], [9.864, 13.493, 8.898], [4.697, 1.894, 14.728], [14.566, 6.124, 10.122], [5.686, 11.13, 1.852], [6.048, 8.329, 4.734], [6.137, 9.106, 7.963], [7.934, 11.042, 0.761], [7.759, 5.892, 8.2], [8.413, 7.674, 5.074], [0.016, 14.688, 6.102], [2.883, 0.415, 9.258], [13.313, 2.693, 7.735], [7.267, 4.96, 0.384], [0.502, 13.242, 9.37], [8.412, 8.187, 7.506], [7.628, 13.214, 14.745]], "Te": [[14.768, 4.351, 14.104], [1.429, 0.639, 0.283], [5.031, 11.051, 13.088], [9.588, 9.814, 4.074], [3.61, 0.688, 5.752], [14.18, 6.825, 1.236], [7.775, 12.232, 9.986], [1.694, 2.663, 5.026], [2.574, 11.896, 10.279], [11.228, 7.975, 10.099], [9.852, 7.333, 1.2], [4.106, 7.326, 11.16], [1.03, 6.234, 12.234], [4.078, 4.35, 13.943], [6.301, 5.022, 6.164], [10.536, 3.358, 1.935], [11.498, 10.953, 13.222], [13.823, 2.255, 1.014], [9.379, 13.946, 6.365], [2.914, 10.951, 4.357], [0.725, 3.372, 7.5], [3.58, 1.17, 11.675], [1.167, 9.417, 2.67], [9.614, 13.384, 13.079], [3.903, 6.073, 7.204], [1.694, 11.682, 0.246], [12.162, 0.417, 11.082], [7.275, 2.857, 12.355], [3.961, 4.913, 9.709], [10.882, 11.116, 8.424], [2.535, 13.874, 13.698], [11.971, 0.34, 0.179], [13.217, 0.051, 7.851], [11.806, 8.188, 3.209], [9.695, 9.044, 12.148], [12.566, 11.391, 1.412], [13.933, 14.701, 3.79], [10.983, 4.351, 10.721], [14.407, 11.922, 3.417], [7.516, 0.692, 7.178], [4.677, 5.033, 2.789], [2.709, 9.706, 13.742], [2.96, 13.475, 3.267], [5.872, 7.498, 2.224], [6.278, 0.329, 11.604], [14.384, 5.104, 3.409], [6.573, 8.354, 10.453], [7.323, 2.267, 0.064], [3.617, 1.602, 1.942], [4.881, 12.796, 7.053], [9.207, 2.353, 8.621], [12.241, 6.639, 6.793], [2.565, 5.182, 0.942], [0.491, 2.855, 11.81], [8.921, 5.416, 13.533], [2.352, 7.392, 4.183], [6.608, 10.923, 4.334], [14.774, 0.205, 12.076], [13.763, 8.942, 13.212], [13.836, 8.671, 5.523], [6.631, 1.855, 3.192], [6.926, 9.332, 14.119], [12.558, 2.643, 5.223], [9.316, 2.038, 4.104], [13.657, 13.302, 14.823], [13.781, 11.985, 10.743], [1.605, 8.404, 8.011], [11.283, 2.455, 12.718], [12.181, 11.66, 6.134], [8.894, 13.956, 1.853], [15.083, 12.118, 6.895], [9.743, 4.571, 7.031], [4.521, 2.047, 8.017], [11.705, 5.793, 14.917]]}}, "run_times": ["melt and quench on a learned NEP in LAMMPS, and an anneal on PET-MAD-S 1.6, 6 runs (100 atoms): 922 to 1,618 s each on 4 vCPUs (AMD EPYC).", "r²SCAN+rVV10 relaxation in VASP, 6 runs (100 atoms): 914 to 2,775 s each on 16 vCPUs (AMD EPYC, Intel Xeon).", "r²SCAN response to a field in VASP (100 atoms): 5,198 s on 16 vCPUs (AMD EPYC).", "r²SCAN+rVV10 force constants in VASP (100 atoms): 898 s on 16 vCPUs (AMD EPYC).", "r²SCAN+rVV10 elastic constants in VASP, 6 runs (100 atoms): 861 to 2,524 s each on 16 vCPUs (AMD EPYC, Intel Xeon).", "HSE06 levels in VASP, 4 runs (100 atoms): 242 to 324 s each on 16 vCPUs (AMD EPYC).", "r²SCAN optical spectrum in VASP, 4 runs (100 atoms): 592 to 952 s each on 16 vCPUs (AMD EPYC, Intel Xeon).", "r²SCAN response to a field in VASP, with no result, 3 runs: 159 to 10,801 s each on 16 vCPUs (AMD EPYC)."]}